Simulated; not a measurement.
{"formula": "YNi2B2C", "space_group": "I4/mmm", "property": "relaxed structure and ground state", "method": {"name": "r²SCAN", "program": "VASP 6.6.1", "in_general": "The crystal is relaxed with density functional theory in VASP, a plane-wave PAW code, using r²SCAN, a meta-GGA functional, with spin. DFT starts from a learned potential's guess (PET-MAD or PET-OMat) where that lies near the starting structure, and from the starting structure too where the guess goes far. A few collinear magnetic orders are tried wherever a moment survives, and the relaxation keeps the starting symmetry unless such an order lowers it. All this is at 0 K, for perfectly ordered crystals, without zero-point energy, spin–orbit coupling, a Hubbard U or long-range dispersion forces. VASP gives the energies, forces and stresses, and our own optimiser moves the atoms and the cell, with the stress corrected for the finite cutoff."}, "values": {"volume_Å3_per_atom": 10.73, "density_g_per_cm3": 6.19, "formation_energy_eV_per_atom": -0.563, "cohesive_energy_eV_per_atom": 6.12, "band_gap_eV": 0.0, "magnetic_order": "none"}, "structure": {"cell": {"a": 3.515, "c": 10.424}, "sites": [["Y", "2a", 0, 0, 0], ["Ni", "4d", 0, 0.5, 0.25], ["B", "4e", 0, 0, 0.357], ["C", "2b", 0, 0, 0.5]], "relaxed_in": "r²SCAN", "starting_structure": "a calculated one from the Materials Project", "before_relaxation": {"space_group": "I4/mmm", "cell": {"a": 3.549, "c": 10.373}, "sites": [["Y", "2a", 0, 0, 0], ["Ni", "4d", 0, 0.5, 0.25], ["B", "4e", 0, 0, 0.3561], ["C", "2b", 0, 0, 0.5]]}}, "notes_on_the_results": {"notes": ["Relaxed YNi₂B₂C: space group I4/mmm, 6 atoms in the primitive cell, 10.73 Å³ per atom, 6.19 g/cm³", "Neighbours: Y has 4 C at 2.49 Å, 8 B at 2.90 Å, 8 Ni at 3.14 Å and 4 Y at 3.52 Å. Ni has 4 B at 2.08 Å, 4 Ni at 2.49 Å and 4 Y at 3.14 Å [NiB₄ tetrahedron, angles 107 to 115°]. B has 1 C at 1.49 Å and 4 Ni at 2.08 Å. C has 2 B at 1.49 Å (180° apart) and 4 Y at 2.49 Å.", "Formation energy: −0.563 eV per atom, from hcp Y (space group P6_3/mmc, ferromagnetic in r²SCAN, unlike the real metal; the moments lower it by about 40 meV per atom), ferromagnetic fcc Ni (space group Fm-3m), α-rhombohedral B (space group R-3m) and graphite (space group P6_3/mmc).", "Magnetism: no moments. No lower state came from starting with parallel or opposed spins.", "Band gap (r²SCAN): none, so it is a metal. The density of states at the Fermi level, averaged over about 0.1 eV, is 0.57 per eV per atom."]}, "run_times": {"this_calculation": ["VASP, r²SCAN single point, 12 runs: from 42 s (6 atoms, 72 k-points, spin-polarised, light settings) to 10 min (12 atoms, 200 k-points, spin-polarised, light settings) on 4 vCPUs, summing to 44 min.", "The learned potential PET-OMat, finite-difference Hessian to precondition DFT's relaxation, 2 runs (6 atoms): 8 to 15 s each on 4 vCPUs (AMD EPYC).", "VASP, r²SCAN relaxation (6 atoms, 288 k-points, 2 steps): 2.0 min on 4 vCPUs (Intel Xeon).", "VASP, r²SCAN relaxation (6 atoms, 800 k-points, 4 steps): 3.6 min on 16 vCPUs (AMD EPYC).", "VASP, r²SCAN single point with band energies (6 atoms, 800 k-points, bands at 172 k-points): 4.5 min on 4 vCPUs (Intel Xeon).", "Together these used 4.4 vCPU-hours."]}}